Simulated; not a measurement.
{"formula": "Sr2Fe2O5", "space_group": "Pbcm", "property": "electric field gradients and quadrupole couplings", "method": {"name": "r²SCAN+U (U = 2.5 eV on Fe)", "program": "dft", "known_error": "In our tests on 74 crystals, none a known magnet or with a U, 83 quadrupole couplings lay typically 10% from the measured ones, but small ones can be far off, and in four salts with nearly degenerate d orbitals Fe's Mössbauer splittings were mostly 1.6 to 3 times too large."}, "notes": ["The gradients are for atoms at rest. Vzz is the tensor's principal value of largest size. A coupling is the size of eQVzz/h, for the isotope's tabulated quadrupole moment Q (Stone, IAEA, INDC(NDS)-0833, 2021). A site's number counts its element's sites in the structure's order.", "The gradients are those of the magnetic state, whose order, uneven filling of the orbitals or slight distortion can give a site a gradient or an asymmetry that the structure's symmetry forbids. Where it makes a site's atoms differ, the largest is given. An NQR line leaves out the hyperfine field of that order, which would split it.", "The remaining notes are on the crystal's structure and ground state.", "In our tests on oxides, the gap in r²SCAN with a U missed measured ones by 0.5 eV on average, and was about as often too wide as too narrow.", "r²SCAN+U can choose the wrong magnetic order, or give one to a crystal that really has none."], "caution": "Some of these results are doubtful; see the notes after them.", "structure": {"cell": {"a": 5.545, "b": 11.409, "c": 15.475}, "sites": [["Sr", "8e", 0.005, 0.2415, 0.1086], ["Sr", "8e", 0.4937, 0.0084, 0.1087], ["Fe", "4a", 0, 0, 0], ["Fe", "4c", 0.4997, 0.25, 0], ["Fe", "4d", 0.0406, 0.4657, 0.25], ["Fe", "4d", 0.459, 0.7843, 0.25], ["O", "4d", 0.1246, 0.8199, 0.25], ["O", "4d", 0.375, 0.43, 0.25], ["O", "8e", 0.0156, 0.0254, 0.1397], ["O", "8e", 0.2507, 0.1243, 0.5103], ["O", "8e", 0.2493, 0.6256, 0.5065], ["O", "8e", 0.488, 0.2245, 0.1396]], "relaxed_in": "r²SCAN+U (U = 2.5 eV on Fe)", "starting_structure": "a calculated one from the Materials Project"}, "values": {"sites": {"Sr1": {"Vzz_1e21_V_per_m2": 3.97, "asymmetry": 0.25, "isotope": "87Sr", "quadrupole_coupling_size_MHz": 29.3, "highest_NQR_line_MHz": 4.85}, "Sr2": {"Vzz_1e21_V_per_m2": 4.06, "asymmetry": 0.41, "isotope": "87Sr", "quadrupole_coupling_size_MHz": 30.0, "highest_NQR_line_MHz": 4.93}, "Fe1": {"Vzz_1e21_V_per_m2": 8.55, "asymmetry": 0.16}, "Fe2": {"Vzz_1e21_V_per_m2": 8.46, "asymmetry": 0.16}, "Fe3": {"Vzz_1e21_V_per_m2": -8.6, "asymmetry": 0.3}, "Fe4": {"Vzz_1e21_V_per_m2": -8.7, "asymmetry": 0.31}, "O1": {"Vzz_1e21_V_per_m2": 4.84, "asymmetry": 0.97, "isotope": "17O", "quadrupole_coupling_size_MHz": 2.99, "highest_NQR_line_MHz": 0.795}, "O2": {"Vzz_1e21_V_per_m2": 4.86, "asymmetry": 0.96, "Vzz_axis": "at 23° to its shortest bond (to Fe)", "isotope": "17O", "quadrupole_coupling_size_MHz": 3.01, "highest_NQR_line_MHz": 0.801}, "O3": {"Vzz_1e21_V_per_m2": 5.43, "asymmetry": 0.17, "Vzz_axis": "along c", "isotope": "17O", "quadrupole_coupling_size_MHz": 3.36, "highest_NQR_line_MHz": 1.0}, "O4": {"Vzz_1e21_V_per_m2": 5.76, "asymmetry": 0.22, "Vzz_axis": "towards a neighbouring Fe", "isotope": "17O", "quadrupole_coupling_size_MHz": 3.57, "highest_NQR_line_MHz": 1.06}, "O5": {"Vzz_1e21_V_per_m2": 5.52, "asymmetry": 0.3, "Vzz_axis": "towards a neighbouring Fe", "isotope": "17O", "quadrupole_coupling_size_MHz": 3.42, "highest_NQR_line_MHz": 1.01}, "O6": {"Vzz_1e21_V_per_m2": 5.42, "asymmetry": 0.19, "Vzz_axis": "along c", "isotope": "17O", "quadrupole_coupling_size_MHz": 3.36, "highest_NQR_line_MHz": 1.0}}}, "ground_state": {"method": "r²SCAN+U", "program": "dft", "energy_above_hull_meV_per_atom": 0, "magnetic_order": "ferrimagnetic"}, "notes_on_the_results": {"notes": ["By Löwdin's projections, O3's p orbital along the axis of Vzz holds 1.64 electrons, and the two across it 1.73 each on average; O4's p orbital along the axis of Vzz holds 1.64 electrons, and the two across it 1.73 each on average; O5's p orbital along the axis of Vzz holds 1.64 electrons, and the two across it 1.73 each on average. These counts move charge from anions to cations, so they compare only between sites with like neighbours, and to about 0.03 electron. In our tests an imbalance of under 0.2 electron followed the gradient poorly.", "Where the asymmetry is near 1, Vzz's sign and axis say little.", "The remaining notes are on the crystal's structure and ground state.", "Its opposed Fe moments are equal, as in an antiferromagnet, and it counts as ferrimagnetic only because no symmetry relates their sites."]}, "run_times": {"this_property": ["r²SCAN+U single point with electric field gradients (72 atoms, 48 k-points, spin-polarised): 3.6 min on 16 vCPUs (AMD EPYC).", "r²SCAN+U single point (72 atoms, 48 k-points, spin-polarised): 4.2 min on 16 vCPUs (AMD EPYC).", "Together these used 2.1 vCPU-hours."]}}